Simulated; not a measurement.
{"formula": "Cs3Tl2Cl9", "space_group": "R-3c", "property": "Bader charges", "method": {"name": "r²SCAN+rVV10, with Bader's analysis of the density", "program": "our DFT code", "known_error": "In our tests on over 100 crystals, our DFT code's and VASP's mean charges of an element differed by 0.01 e in the median, and by about 0.3 e at most, in perchlorates, where our DFT code's match a calculation with all the electrons."}, "notes": ["A Bader charge is not an oxidation state: in a salt it's usually smaller, and in an alloy it also counts how the atoms share the space.", "Our own script averages the atoms' charges, and gives any maximum of the density on a bond between two like atoms of a non-metal or metalloid to those atoms.", "The values leave out spin–orbit coupling.", "The remaining notes are on the crystal's structure and ground state.", "The gap of a halide in r²SCAN+rVV10 is typically 25 to 35% too narrow, by our tests."], "values": {"mean_charges_e": {"Cs": 0.88, "Tl": 1.37, "Cl": -0.6}, "mean_basin_volumes_Å3": {"Cs": 36.7, "Tl": 18.0, "Cl": 31.0}}, "structure": {"cell": {"a": 12.75, "c": 18.102}, "sites": [["Cs", "18e", 0.3384, 0, 0.25], ["Tl", "12c", 0, 0, 0.1474], ["Cl", "18e", 0.8422, 0, 0.25], ["Cl", "36f", 0.0036, 0.1783, 0.4134]], "relaxed_in": "r²SCAN+rVV10", "starting_structure": "a measured one from the Crystallography Open Database"}, "ground_state": {"method": "r²SCAN+rVV10", "program": "our DFT code", "energy_above_hull_meV_per_atom": 0, "magnetic_order": "none"}, "run_times": {"this_property": ["Our DFT code, r²SCAN+rVV10 single point with Bader charges (28 atoms, 50 k-points): 17 s on 16 vCPUs (AMD EPYC)."]}}